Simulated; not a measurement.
{"formula": "Mg2MnCr3S8", "space_group": "R-3m", "property": "magnetic moments under pressure", "method": {"name": "r²SCAN, from cells of slightly less and more volume with the shape and atoms relaxed, at 0 K", "program": "dft", "known_error": "In our tests of r²SCAN on three strongly magnetic metals, the net moment's fall with pressure was within 12% of the measured one in two of them, but three times too small in YFe₂, and in 29 crystals whose d ln m/d ln V was 1 or more, another meta-GGA found no magnetic order in half, and typically differed by a factor of two in the rest."}, "notes": ["The remaining notes are on the crystal's structure and ground state.", "Without a U, r²SCAN can turn an insulating sulfide or selenide with moments into a metal, as r²SCAN did GaV₄S₈ in our tests, though most such metals had no gap in HSE06 either.", "r²SCAN can give a metal moments that are too large, or that the real one lacks, and can choose the wrong order."], "caution": "The crystal's structure or ground state is in some doubt; see the notes after the results.", "values": {"log_moment_slope_with_log_volume": 0.39, "hydrostatic_bulk_modulus_GPa": 84.9}, "structure": {"cell": {"a": 7.218, "c": 17.668}, "sites": [["Mg", "6c", 0, 0, 0.3758], ["Mn", "3a", 0, 0, 0], ["Cr", "9d", 0.5, 0, 0.5], ["S", "6c", 0, 0, 0.2378], ["S", "18h", 0.1513, 0.8487, 0.0893]], "relaxed_in": "r²SCAN", "starting_structure": "a calculated one from the Materials Project"}, "ground_state": {"method": "r²SCAN", "program": "dft", "energy_above_hull_meV_per_atom": 26, "magnetic_order": "ferromagnetic"}, "notes_on_the_results": {"notes": ["With 2% less and more volume (steps of 0.02 in ln V), and the shape and atoms relaxed, in the same magnetic order, the pressure changes by +1.77 and −1.62 GPa, which is a bulk modulus of 84.9 GPa. Each 1% of volume changes a by 0.33% and c by 0.35%.", "The integral of the spin density's size, which is 1.04 μB per atom, changes by −0.77% when squeezed and by +0.80% when stretched, so d ln m/d ln V is 0.39. The net moment doesn't change.", "The remaining notes are on the crystal's structure and ground state.", "The Mn ions lie on a symmetry axis and, by a rough count from the net moment, may have their d level partly filled, and no run started from a Jahn–Teller distortion that alternates from ion to ion. So r²SCAN could have missed a gap that needs such a distortion, or an order of the orbitals or charges."]}, "run_times": {"this_property": ["r²SCAN relaxation in a fixed cell, 5 runs (14 atoms, 7×7×7 k-mesh, spin-polarised): from 17 s (1 step) to 32 s (4 steps) on 16 vCPUs (AMD EPYC), summing to 2.0 min."]}}